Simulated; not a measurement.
{"formula": "K2NaTlO3", "space_group": "P2_1/c", "property": "surface energy and band edges", "of": {"face": "(0 0 1)", "termination": "2 O, with NaTl at 0.68 Å beneath it as cut"}, "method": {"name": "r²SCAN on a slab, with HSE06 for the band edges that are marked so", "program": "dft", "known_error": "In our tests on ten faces, ionisation energies were on average 0.4 eV off in HSE06 and 0.8 in r²SCAN, and up to 1.1 and 1.7 too low (MgO), and seven faces' affinities 0.3 and 0.4 eV off on average, and up to 0.9 and 1.2; the surface energy is untested."}, "notes": ["The band edges are the crystal's own, and leave out the face's states in the gap.", "The cut breaks 18.3 K–O (2.80 to 3.02 Å), 4.6 Na–O (2.30 Å) and 4.6 Tl–O (2.28 Å) bonds per nm², for the two new faces together.", "The slab is bare and stoichiometric. A learned potential (PET-OMat) chose its cut and starting positions, from which r²SCAN relaxed it, with its middle held. A reconstruction may have been missed.", "The remaining notes are on the crystal's structure and ground state.", "The gap in r²SCAN is typically 20 to 30% too narrow, by our tests."], "caution": "Some of these results are doubtful; see the notes after them.", "values": {"surface_energy_J_per_m2": 0.47, "ionisation_energy_eV": 4.75, "electron_affinity_eV": 3.03, "ionisation_energy_hse06_eV": 5.35, "electron_affinity_hse06_eV": 2.68, "gap_at_face_eV": 1.45, "filled_surface_states_above_valence_top_eV": 0.27, "tensile_surface_stress_averaged_over_directions_N_per_m": 0.1, "outer_atoms_move_out_from_slab_middle_A": {"O": -0.94}}, "structure": {"cell": {"a": 6.304, "b": 6.947, "c": 12.024, "beta": 96.18}, "sites": [["K", "4e", 0.0709, 0.1423, 0.1395], ["K", "4e", 0.4252, 0.6647, 0.8589], ["Na", "4e", 0.3602, 0.1236, 0.9126], ["Tl", "4e", 0.1443, 0.6296, 0.0928], ["O", "4e", 0.2022, 0.1016, 0.4648], ["O", "4e", 0.2415, 0.0063, 0.7454], ["O", "4e", 0.2778, 0.6191, 0.5312]], "relaxed_in": "r²SCAN", "starting_structure": "a calculated one from the Materials Project", "slab": {"atoms": 56, "thickness_A": 23.9, "surface_cell": {"a": 6.3, "b": 6.95, "gamma": 90.0}}}, "ground_state": {"method": "r²SCAN", "program": "dft", "energy_above_hull_meV_per_atom": 1, "magnetic_order": "none"}, "notes_on_the_results": {"notes": ["Relaxing moves Na atoms by up to 1.2 Å, so the values are of a face that has rearranged, and may no longer end as it was cut.", "The values leave out spin–orbit coupling, which takes the crystal's gap from 1.72 to 1.72 eV, and can move both band edges.", "Another cut of this face gives 0.51 J/m²."]}, "run_times": {"this_property": ["The learned potential PET-OMat, first guess at the structure, which DFT may not use (28 atoms): 11 s on 4 vCPUs (AMD EPYC).", "The learned potential PET-OMat, screening and relaxations of candidate slabs, 3 runs (at most 128 atoms): from 64 s (1 face) to 8.3 min (13 faces) on 16 vCPUs (Intel Xeon), summing to 11 min.", "r²SCAN relaxation in a fixed cell, 9 runs (cell with vacuum): from 14 s (28 atoms, 9 k-points, 6 steps) to 82 s (84 atoms, 8 k-points, 6 steps) on 16 vCPUs (AMD EPYC), summing to 5.8 min.", "r²SCAN single point, 11 runs: from 10 s (28 atoms, 36 k-points) to 72 s (84 atoms, 15 k-points, cell with vacuum) on 16 vCPUs (AMD EPYC), summing to 4.8 min.", "r²SCAN single point, 6 runs: from 14 s (28 atoms, 4 k-points, cell with vacuum) to 42 s (28 atoms, 12 k-points, cell with vacuum) on 4 vCPUs (AMD EPYC), summing to 2.5 min.", "r²SCAN single point with band energies, 4 runs (cell with vacuum): from 39 s (56 atoms, 12 k-points, bands at 16 k-points) to 2.3 min (84 atoms, 15 k-points, bands at 17 k-points) on 16 vCPUs (AMD EPYC), summing to 4.7 min.", "r²SCAN single point with band energies, 2 runs (28 atoms, bands at 1 k-point): 16 s (18 k-points) and 19 s (24 k-points) on 4 vCPUs (AMD EPYC).", "HSE06 single point with band energies (28 atoms, 24 k-points, bands at 2 k-points): 30 s on 32 vCPUs (AMD EPYC).", "HSE06 single point, 4 runs (cell with vacuum): from 21 s (28 atoms, 4 k-points) to 2.1 min (56 atoms, 6 k-points) on 16 vCPUs (AMD EPYC), summing to 3.6 min.", "Together these used 8.6 vCPU-hours.", "These runs were for 5 cuts of its faces together."]}}